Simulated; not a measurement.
{"formula": "CsAt2", "space_group": "I4/mmm", "property": "spin–orbit splittings at the band edges", "method": {"name": "r²SCAN with spin–orbit coupling", "program": "dft", "known_error": "In our tests on 11 semiconductors with no atom heavier than tellurium, r²SCAN's split-off energies were typically 5% under the measured ones (in Carrier and Wei, arXiv:cond-mat/0403409), while its gaps are usually too narrow, and its spin splittings have had only one test against measurement (Sakano et al., arXiv:1205.3005)."}, "notes": ["The bands, and so the gap, were made self-consistent with spin–orbit coupling, with no atom moved.", "The crystal has an inversion, which with time reversal keeps every level twofold, so no band's spins are split.", "Coordinates of k are in the reciprocal axes of the conventional cell.", "The remaining notes are on the crystal's structure and ground state.", "Nearly all the compounds of At from which the hull is built are copies of like elements' compounds, so a missing competing phase is likelier than usual.", "Spin–orbit coupling, left out unless a result names it, is strong in At. In our r²SCAN tests it raised four astatides' formation energies by 0.2 eV per At atom, lowered KAtF₄'s by as much, and narrowed the astatides' gaps by up to 0.9 eV.", "The gap in r²SCAN+rVV10 is typically 20 to 30% too narrow, by our tests.", "With spin–orbit coupling a gap in r²SCAN+rVV10 is usually too narrow, so it needn't be nearer the real one than the gap without."], "values": {"r²SCAN_gap_without_the_coupling_eV": 1.5, "r²SCAN_gap_with_the_coupling_eV": 1.01, "valence_top_at": "zone-boundary point k = (0, 0, 1)", "conduction_bottom_at": "zone-boundary point k = (0, 0, 1)", "valence_spin_splitting_meV": 0, "valence_spin_splitting_coefficient_α_eV_Å": 0, "conduction_spin_splitting_meV": 0, "conduction_spin_splitting_coefficient_α_eV_Å": 0}, "structure": {"cell": {"a": 5.148, "c": 25.026}, "sites": [["Cs", "4e", 0, 0, 0.1415], ["At", "4e", 0, 0, 0.3031], ["At", "4e", 0, 0, 0.4386]], "relaxed_in": "r²SCAN+rVV10", "starting_structure": "a guess, made by putting other elements into another crystal's structure, with its cell estimated from like compounds, by learned potentials and a fit to DFT's volumes"}, "ground_state": {"method": "r²SCAN+rVV10", "program": "dft", "energy_above_hull_meV_per_atom": 33, "magnetic_order": "none"}, "notes_on_the_results": {"notes": ["Without the coupling, neither edge is a threefold level that lies clear of the other bands, so no split-off energy is given.", "The remaining notes are on the crystal's structure and ground state.", "The crystal's relaxation began in space group P-1 with 6 atoms in the primitive cell, and ended within 0.03 Å of the higher symmetry of space group I4/mmm."]}, "run_times": {"this_property": ["r²SCAN single point, 2 runs (6 atoms): 18 s (32 k-points) and 87 s (147 k-points) on 4 vCPUs (Intel Xeon).", "r²SCAN single point with band energies (6 atoms, 32 k-points, bands at 135 k-points): 13 s on 16 vCPUs (Intel Xeon).", "r²SCAN single point with band energies, 2 runs (6 atoms, 32 k-points): 30 s (bands at 15 k-points) and 43 s (bands at 52 k-points) on 4 vCPUs (Intel Xeon).", "r²SCAN+SOC single point with band energies (6 atoms, 32 k-points, with a search for the band edges over many further k-points): 7.7 min on 16 vCPUs (Intel Xeon).", "Together these used 2.3 vCPU-hours."]}}